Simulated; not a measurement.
{"material": "amorphous SiO₂/largely crystalline HfO₂ with an oxide layer of 75% B and 25% Ba", "family": "dipole layers between amorphous silica and largely crystalline hafnia", "design": {"dopant": "B", "codopant": "Ba", "share": 25}, "added_cations_1e14_per_cm2": {"B": 5.44, "Ba": 1.81}, "method": "Learned potentials made this structure. NEP89 quenched the two films, and PET-MAD relaxed them, and then, with every mass set to 25 u, melted the middle of the stack at 5000 K, held it at 3200 K for 4.5 ps, cooled it to 1400 K in 9 ps and then to 100 K, and relaxed it. r²SCAN at 500 eV (PAW, Γ point, dipole correction) then relaxed it for up to 12 steps, towards 0.12 eV/Å. Atoms tagged 0 stayed where the potentials put them, and those tagged 2 moved as one body. The undoped stacks' and crystalline oxides' values were calculated beforehand in the DFT code, with the same PAW files. A threshold shift is the vacuum step of a blank, which is the same stack with a layer of HfO₂, less this stack's.", "check_against_measurements": "This method missed its check: for six elements, differences between mean shifts were 0.32 V off, where 0.25 was allowed and predicting no change gives 0.44. That supports a large change's direction, and not its size. The other quantities are unchecked. No measured shift was compared for B. No measured shift was compared for Ba.", "limits": "There is no silicon channel, gate metal or fixed charge, and the layer was put at the interface by hand. The potentials have no explicit long-range electrostatics. PET-MAD's energies favour large dipoles more than r²SCAN's do, so it probably exaggerates differences between layers. The slab's free faces can set its gap. The melt's height is fixed by an assumed volume for each oxide, which the added thickness mostly repeats.", "note": "This is one small glass. Its step scatters from glass to glass by 0.6 to 1.2 V, depending on the layer, so only the mean of many is a prediction. A state's shares are as the DFT code divides it among the atoms, and another division would give other shares.", "zero_of_the_shifts": "The blank only adds HfO₂ to HfO₂, which should shift nothing, yet its vacuum step lies 0.26 ± 0.05 V from that of the stack with no layer, for an unknown cause. So the zero of these shifts is unsure by about that much, and those from the blank were mostly more negative than the measured ones.", "threshold_shift_of_all_cells_V": {"mean": -0.662, "standard_error": 0.083, "cells": 128, "mean_from_the_stack_with_no_layer": -0.397}, "r2SCAN": {"vacuum_step_hafnia_less_silica_eV": -0.996, "slab_gap_eV": 4.027, "highest_filled_state_shares": {"Si": 0.04, "O": 0.94, "Hf": 0.0, "B": 0.0, "Ba": 0.01}, "lowest_empty_state_shares": {"Si": 0.0, "O": 0.39, "Hf": 0.61, "B": 0.0, "Ba": 0.0}, "threshold_shift_V": -0.87, "largest_force_left_eV_per_angstrom": 0.115, "dopants": {"B": {"effective_coordination_number": 3.26, "oxygen_bond_angstrom": 1.403, "share_of_its_oxygens_on_Si": 0.44, "share_of_its_oxygens_on_Hf": 0.38}, "Ba": {"effective_coordination_number": 7.6, "oxygen_bond_angstrom": 2.851, "share_of_its_oxygens_on_Si": 0.53, "share_of_its_oxygens_on_Hf": 0.35}}, "Si_O_Si_bridges": 43, "oxygens_on_one_Si": 10, "O_O_bonds": 0}, "structure_from_the_learned_potentials": {"cell_angstrom": [10.5, 10.5, 29.0], "elements": "Si O O O O Si O Si O O O O O O O O Si O O O O Si Si O Si Si Si Si O O O O O O O O O Si O O O Si Si O O O Si O Si Si Si Si O O Si O O O O O O O Si Si O O Si Si O Si O O O O O O O Hf O O O O O O Hf Hf Hf Hf Hf Hf Hf O O Hf Hf Hf Hf Hf Hf Hf Hf Hf Hf O O O O O Hf O O O Hf O O Hf O O O O O O O O O O O O O Hf O O Hf O O O O O Hf O O O O O O B O B O O B O B Ba B B O O O Ba O O O", "tags": "0000011001100101111111111000100010000001101111100111010010010100111111102211121211121211122221211111122122122111212211122212221222112222111221121111111111111111111", "positions_angstrom": [[9.438, 1.567, 7.366], [3.667, 6.087, 7.526], [10.252, 8.343, 5.746], [7.912, 2.169, 7.519], [0.241, 3.894, 8.647], [10.065, 9.183, 12.007], [6.386, 2.841, 14.29], [0.986, 3.529, 7.274], [6.335, 0.138, 7.281], [7.084, 5.903, 11.486], [3.76, 2.683, 10.452], [3.45, 8.221, 9.049], [4.907, 9.695, 5.389], [1.22, 2.07, 10.701], [9.073, 8.654, 8.245], [3.456, 7.934, 13.552], [1.087, 4.839, 12.342], [4.739, 1.057, 14.356], [0.233, 4.945, 10.993], [2.025, 6.175, 12.396], [0.952, 8.655, 12.721], [6.182, 7.008, 10.683], [7.978, 3.054, 14.034], [0.193, 4.758, 13.653], [9.877, 4.806, 9.638], [6.342, 1.71, 7.636], [2.511, 9.424, 8.459], [1.383, 8.343, 5.949], [8.946, 9.594, 13.099], [2.467, 2.821, 7.396], [5.47, 8.047, 7.329], [5.261, 2.635, 6.82], [8.09, 3.801, 12.603], [9.355, 0.16, 6.585], [1.267, 4.969, 6.6], [10.402, 2.577, 6.51], [9.43, 6.233, 8.986], [3.481, 10.419, 5.8], [10.253, 1.352, 8.76], [1.796, 10.287, 9.582], [5.386, 6.381, 9.406], [2.72, 5.62, 6.279], [4.599, 0.588, 12.838], [8.475, 4.069, 10.018], [5.941, 1.796, 9.194], [4.93, 9.566, 12.671], [2.574, 2.323, 11.496], [7.583, 8.795, 6.0], [6.082, 9.27, 6.465], [5.336, 2.333, 10.556], [1.928, 7.502, 13.332], [8.884, 7.698, 9.534], [2.229, 6.995, 5.515], [10.231, 0.032, 11.125], [9.071, 9.065, 6.656], [2.196, 9.582, 5.23], [4.302, 3.202, 15.307], [1.453, 8.596, 7.555], [3.56, 4.339, 5.612], [7.327, 7.931, 9.986], [3.37, 10.364, 7.441], [9.717, 8.045, 10.887], [4.518, 7.212, 8.338], [3.714, 2.834, 6.299], [8.88, 1.732, 13.915], [2.259, 3.668, 12.366], [8.955, 0.136, 14.404], [7.481, 4.354, 11.248], [3.068, 1.071, 12.392], [0.582, 0.775, 10.004], [6.01, 3.743, 10.968], [3.457, 1.497, 5.37], [0.308, 9.795, 21.743], [3.812, 2.021, 21.951], [1.746, 0.201, 18.671], [9.371, 0.42, 19.365], [5.957, 1.589, 16.332], [7.311, 0.548, 23.332], [5.29, 6.057, 19.454], [7.307, 9.794, 21.745], [3.829, 3.595, 18.126], [5.611, 8.884, 19.982], [2.014, 5.768, 19.539], [5.559, 6.955, 23.763], [7.288, 4.877, 19.598], [3.81, 0.547, 23.331], [8.87, 2.136, 18.477], [7.534, 9.806, 19.635], [0.554, 5.39, 15.525], [2.059, 8.386, 22.228], [9.06, 3.139, 22.247], [9.058, 4.513, 23.717], [2.061, 1.698, 23.767], [9.15, 6.983, 17.883], [5.56, 8.385, 22.227], [0.315, 9.451, 19.522], [2.253, 2.124, 18.386], [5.558, 2.396, 18.333], [5.734, 7.586, 18.098], [3.709, 4.842, 19.721], [3.658, 9.708, 19.528], [7.309, 5.805, 23.342], [3.809, 5.806, 23.342], [4.086, 1.112, 18.964], [9.059, 6.954, 23.763], [5.558, 9.76, 23.694], [0.299, 2.886, 18.264], [2.057, 4.513, 23.716], [5.56, 3.137, 22.248], [3.972, 8.647, 17.948], [5.586, 3.485, 20.11], [2.094, 3.259, 20.118], [0.309, 5.804, 23.341], [8.309, 1.475, 16.706], [3.807, 4.545, 21.762], [0.31, 0.548, 23.331], [6.917, 1.104, 19.063], [0.045, 8.431, 17.866], [0.133, 5.505, 17.547], [0.308, 4.546, 21.761], [5.559, 4.513, 23.716], [7.31, 4.547, 21.761], [2.07, 8.617, 20.165], [0.31, 2.023, 21.952], [9.062, 9.758, 23.696], [2.058, 6.954, 23.761], [2.523, 1.99, 16.391], [3.81, 7.269, 21.946], [0.308, 7.268, 21.944], [9.06, 8.384, 22.228], [7.279, 6.158, 18.0], [7.287, 3.528, 18.121], [2.061, 3.137, 22.247], [9.06, 1.697, 23.769], [7.309, 7.268, 21.945], [7.311, 2.023, 21.953], [2.186, 4.236, 15.625], [8.959, 3.405, 20.115], [0.361, 4.65, 19.497], [5.562, 1.698, 23.77], [2.06, 9.76, 23.696], [9.187, 5.866, 19.616], [9.06, 8.492, 20.139], [3.805, 9.794, 21.743], [4.978, 7.465, 11.642], [7.24, 0.969, 16.069], [6.869, 5.861, 14.904], [2.996, 3.13, 15.776], [7.459, 8.681, 17.995], [8.54, 4.169, 15.145], [5.318, 2.15, 15.037], [5.516, 7.377, 16.142], [8.108, 5.483, 15.314], [4.664, 5.017, 13.299], [4.795, 8.199, 12.925], [6.096, 7.064, 14.987], [9.041, 6.368, 15.808], [5.814, 7.577, 13.782], [1.359, 7.074, 14.82], [1.898, 9.645, 15.991], [10.239, 10.328, 15.254], [7.429, 0.02, 15.109], [5.596, 1.348, 11.794]]}, "structure_after_r2SCAN": {"cell_angstrom": [10.5, 10.5, 29.0], "elements": "Si O O O O Si O Si O O O O O O O O Si O O O O Si Si O Si Si Si Si O O O O O O O O O Si O O O Si Si O O O Si O Si Si Si Si O O Si O O O O O O O Si Si O O Si Si O Si O O O O O O O Hf O O O O O O Hf Hf Hf Hf Hf Hf Hf O O Hf Hf Hf Hf Hf Hf Hf Hf Hf Hf O O O O O Hf O O O Hf O O Hf O O O O O O O O O O O O O Hf O O Hf O O O O O Hf O O O O O O B O B O O B O B Ba B B O O O Ba O O O", "tags": "0000011001100101111111111000100010000001101111100111010010010100111111102211121211121211122221211111122122122111212211122212221222112222111221121111111111111111111", "positions_angstrom": [[9.438, 1.567, 7.366], [3.667, 6.087, 7.526], [10.252, 8.343, 5.746], [7.912, 2.169, 7.519], [0.241, 3.894, 8.647], [10.102, 9.198, 11.996], [6.544, 2.913, 14.293], [0.986, 3.529, 7.274], [6.335, 0.138, 7.281], [7.09, 5.927, 11.471], [3.806, 2.628, 10.421], [3.45, 8.221, 9.049], [4.907, 9.695, 5.389], [1.264, 2.053, 10.738], [9.073, 8.654, 8.245], [3.517, 7.966, 13.556], [1.174, 4.882, 12.314], [4.907, 1.13, 14.4], [0.286, 4.971, 10.982], [2.09, 6.23, 12.359], [1.014, 8.682, 12.662], [6.193, 7.037, 10.676], [8.129, 3.133, 14.027], [0.325, 4.78, 13.656], [9.899, 4.815, 9.646], [6.342, 1.71, 7.636], [2.511, 9.424, 8.459], [1.383, 8.343, 5.949], [9.027, 9.621, 13.124], [2.467, 2.821, 7.396], [5.47, 8.047, 7.329], [5.261, 2.635, 6.82], [8.198, 3.908, 12.611], [9.355, 0.16, 6.585], [1.267, 4.969, 6.6], [10.402, 2.577, 6.51], [9.43, 6.233, 8.986], [3.481, 10.419, 5.8], [10.253, 1.352, 8.76], [1.805, 10.296, 9.578], [5.377, 6.39, 9.42], [2.72, 5.62, 6.279], [4.694, 0.648, 12.893], [8.502, 4.076, 10.031], [5.984, 1.8, 9.2], [4.988, 9.618, 12.761], [2.635, 2.335, 11.503], [7.583, 8.795, 6.0], [6.082, 9.27, 6.465], [5.388, 2.334, 10.565], [1.992, 7.552, 13.301], [8.893, 7.699, 9.533], [2.229, 6.995, 5.515], [10.228, 0.038, 11.099], [9.071, 9.065, 6.656], [2.196, 9.582, 5.23], [4.493, 3.284, 15.34], [1.453, 8.596, 7.555], [3.56, 4.339, 5.612], [7.334, 7.939, 9.959], [3.37, 10.364, 7.441], [9.712, 8.052, 10.895], [4.518, 7.212, 8.338], [3.714, 2.834, 6.299], [9.015, 1.801, 13.872], [2.354, 3.726, 12.308], [9.118, 0.21, 14.389], [7.516, 4.384, 11.26], [3.158, 1.146, 12.474], [0.597, 0.791, 10.003], [6.054, 3.74, 11.005], [3.457, 1.497, 5.37], [0.566, 9.934, 21.769], [4.071, 2.16, 21.978], [1.996, 0.312, 18.697], [9.621, 0.54, 19.379], [6.172, 1.695, 16.358], [7.569, 0.688, 23.358], [5.52, 6.18, 19.469], [7.565, 9.934, 21.771], [4.07, 3.699, 18.136], [5.865, 9.007, 20.01], [2.261, 5.876, 19.549], [5.817, 7.094, 23.789], [7.535, 5.002, 19.627], [4.069, 0.686, 23.357], [9.11, 2.256, 18.502], [7.791, 9.937, 19.661], [0.701, 5.435, 15.515], [2.317, 8.525, 22.254], [9.318, 3.278, 22.274], [9.316, 4.652, 23.743], [2.319, 1.838, 23.793], [9.397, 7.1, 17.901], [5.818, 8.524, 22.254], [0.565, 9.568, 19.545], [2.496, 2.234, 18.413], [5.807, 2.516, 18.364], [5.977, 7.724, 18.13], [3.954, 4.949, 19.737], [3.906, 9.833, 19.555], [7.567, 5.944, 23.368], [4.067, 5.945, 23.368], [4.336, 1.232, 18.987], [9.317, 7.093, 23.789], [5.816, 9.899, 23.721], [0.54, 3.005, 18.289], [2.315, 4.652, 23.742], [5.819, 3.276, 22.274], [4.216, 8.786, 17.973], [5.832, 3.615, 20.131], [2.349, 3.374, 20.142], [0.567, 5.944, 23.367], [8.524, 1.584, 16.737], [4.066, 4.684, 21.788], [0.568, 0.688, 23.357], [7.174, 1.243, 19.11], [0.292, 8.556, 17.884], [0.375, 5.627, 17.55], [0.566, 4.686, 21.787], [5.817, 4.653, 23.742], [7.568, 4.686, 21.788], [2.32, 8.744, 20.192], [0.568, 2.163, 21.978], [9.32, 9.897, 23.722], [2.316, 7.094, 23.787], [2.704, 2.095, 16.417], [4.068, 7.408, 21.972], [0.567, 7.407, 21.97], [9.318, 8.523, 22.254], [7.528, 6.3, 18.053], [7.53, 3.666, 18.148], [2.32, 3.277, 22.274], [9.319, 1.836, 23.796], [7.567, 7.407, 21.971], [7.57, 2.162, 21.979], [2.382, 4.327, 15.59], [9.206, 3.529, 20.137], [0.61, 4.769, 19.511], [5.82, 1.837, 23.796], [2.319, 9.899, 23.722], [9.448, 5.988, 19.629], [9.31, 8.616, 20.16], [4.063, 9.933, 21.769], [5.028, 7.547, 11.647], [7.454, 1.075, 16.104], [7.044, 5.936, 14.897], [3.183, 3.221, 15.79], [7.69, 8.825, 18.016], [8.7, 4.229, 15.156], [5.503, 2.229, 15.065], [5.738, 7.463, 16.179], [8.276, 5.551, 15.319], [4.734, 5.085, 13.363], [4.855, 8.243, 12.952], [6.251, 7.12, 15.001], [9.213, 6.426, 15.821], [5.868, 7.582, 13.795], [1.443, 7.13, 14.799], [2.09, 9.714, 16.029], [10.448, 10.435, 15.179], [7.627, 0.109, 15.158], [5.671, 1.356, 11.8]]}, "run_times": ["melt and quench of 2 cells with the learned potential PET-MAD, 64 runs (163 atoms): 2,264 to 5,945 s each on 4 vCPUs (AMD EPYC, Intel Xeon).", "r²SCAN relaxation, 128 runs (163 atoms): 100 to 1,123 s each on 16 vCPUs (AMD EPYC, Intel Xeon).", "HSE06 single point, 4 runs (163 atoms): 363 to 443 s each on 16 vCPUs (AMD EPYC)."]}